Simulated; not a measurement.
{"formula": "BaCa2BiAs", "space_group": "P4mm", "property": "Seebeck coefficient against doping and temperature", "of": {"carriers": "holes"}, "method": {"name": "Boltzmann equation at a constant relaxation time, on HSE06's bands with spin–orbit coupling", "program": "The DFT code and BoltzTraP2 26.3.1", "known_error": "In our only tests with gaps over 1 eV in r²SCAN, on three oxides and TiCoSb, whose gaps reach 2.2 eV, it fell short of all 14 measured coefficients, typically by a third. Our tests had bands that were fitted to HSE06's levels at fewer k-points."}, "notes": ["Each mass is that of one parabolic band with as many holes and the same conductivity or Seebeck coefficient.", "The values without an axis are for grains of all orientations side by side.", "While one sign of carrier conducts, the coefficient depends on how the relaxation time changes with energy, and not on its length. The second set of values has scattering in proportion to the density of states, which in doped crystals missed measurements by more, nearly always falling short, and sometimes had the wrong sign.", "The highest power factor is sought among the dopings of 10¹⁷ to 10²¹ per cm³ that give the coefficient the carriers' own sign, and leave the Fermi level within 0.5 eV of the gap.", "Doping only moves the Fermi level in the static crystal's bands, which is crude at 10²¹ per cm³. Phonon drag and polarons are left out, and whether the crystal can be so doped or so heated isn't calculated.", "The remaining notes are on the crystal's structure and ground state.", "Without spin–orbit coupling, the gap in r²SCAN+rVV10 of a compound of Pb, Bi or Po can be far wider than the real one, as it is in PbTe and Bi₂Te₃.", "With spin–orbit coupling a gap in r²SCAN+rVV10 is usually too narrow, so it needn't be nearer the real one than the gap without."], "values": {"net_doping_per_cm3": [1e+18, 1e+19, 1e+20, 1e+21], "seebeck_coefficient_microvolt_per_K": {"300 K": [509, 313, 136, 48], "600 K": [616, 418, 229, 85], "900 K": [683, 486, 292, 118]}, "seebeck_coefficient_with_scattering_by_density_of_states_microvolt_per_K": {"300 K": [453, 258, 88, -45], "600 K": [545, 347, 156, -13], "900 K": [600, 413, 217, 34]}, "seebeck_coefficient_by_axis_microvolt_per_K": {"a": {"300 K": [509, 314, 136, 46], "600 K": [614, 416, 227, 81], "900 K": [680, 483, 288, 112]}, "c": {"300 K": [491, 296, 140, 95], "600 K": [669, 473, 294, 154], "900 K": [752, 560, 366, 190]}}, "conductivity_over_relaxation_time_1e18_per_ohm_m_s": {"300 K": [0.039, 0.39, 3.6, 18], "600 K": [0.027, 0.27, 2.5, 14], "900 K": [0.016, 0.16, 1.5, 10]}, "conductivity_over_relaxation_time_by_axis_1e18_per_ohm_m_s": {"a": {"300 K": [0.057, 0.56, 5.3, 26], "600 K": [0.039, 0.39, 3.6, 20], "900 K": [0.023, 0.23, 2.2, 14]}, "c": {"300 K": [0.0035, 0.035, 0.28, 3.2], "600 K": [0.0028, 0.028, 0.27, 2.4], "900 K": [0.0023, 0.023, 0.22, 2.0]}}, "undoped_seebeck_coefficient_microvolt_per_K": {"900 K": -591}, "undoped_seebeck_coefficient_with_scattering_by_density_of_states_microvolt_per_K": {"900 K": -763}, "undoped_seebeck_coefficient_by_axis_microvolt_per_K": {"a": {"900 K": -521}, "c": {"900 K": -819}}, "undoped_conductivity_over_relaxation_time_1e18_per_ohm_m_s": {"900 K": 0.0011}, "undoped_conductivity_over_relaxation_time_by_axis_1e18_per_ohm_m_s": {"a": {"900 K": 0.0012}, "c": {"900 K": 0.00074}}, "undoped_carriers_of_each_sign_per_cm3": {"900 K": 9800000000000000.0}, "fermi_level_below_the_valence_band_top_eV": {"300 K": [-0.09, -0.03, 0.06, 0.2], "600 K": [-0.25, -0.13, 0.0, 0.16], "900 K": [-0.45, -0.27, -0.09, 0.12]}, "conductivity_mass_in_electron_masses": {"300 K": [0.72, 0.73, 0.78, 1.5], "600 K": [1.0, 1.1, 1.1, 2.0], "900 K": [1.7, 1.8, 1.9, 2.8]}, "seebeck_mass_in_electron_masses": {"300 K": [1.1, 1.1, 1.1, 1.6], "600 K": [1.3, 1.3, 1.3, 1.5], "900 K": [1.5, 1.5, 1.5, 1.5]}, "highest_power_factor_over_relaxation_time_1e10_W_per_m_K2_s": {"300 K": 6.7, "600 K": 15, "900 K": 17}, "doping_at_that_power_factor_per_cm3": {"300 K": 8e+19, "600 K": 3e+20, "900 K": 4e+20}, "seebeck_coefficient_at_that_power_factor_microvolt_per_K": {"300 K": 149, "600 K": 163, "900 K": 183}, "gap_of_these_bands_eV": 1.4}, "structure": {"cell": {"a": 5.318, "c": 7.054}, "sites": [["Ba", "1a", 0, 0, 0], ["Ca", "2c", 0.5, 0, 0.4284], ["Bi", "1b", 0.5, 0.5, 0.1457], ["As", "1a", 0, 0, 0.5571]], "relaxed_in": "r²SCAN+rVV10", "starting_structure": "a calculated one from the Alexandria database"}, "ground_state": {"method": "r²SCAN+rVV10", "program": "dft", "energy_above_hull_meV_per_atom": 101, "magnetic_order": "none"}, "notes_on_the_results": {"notes": ["HSE06's levels were calculated at every k-point. A rough fit to them, from r²SCAN's bands, served only to choose the first of those k-points.", "The bands have a gap of 1.40 eV, against a gap of 1.36 eV in r²SCAN with spin–orbit coupling.", "Within 0.3 eV of their top, the valence bands have maxima at Z (one valley), at R (2 valleys, 0.15 eV lower) and at M (one valley, in one spin–orbit branch, 0.30 eV lower). Valleys with a barrier of under 15 meV between them count as one. Where the coupling parts the spins, a valley that is named for a point may lie beside it. Where two bands cross, the interpolation can make the crossing look like a valley.", "The sums count the calculated bands' states within 1.2 eV of the band edges, with BoltzTraP2's limit on the Fermi function's argument (fd._FD_XMAX) set to 60. For the second set, our script finds the mean squared velocity at each energy in bins of 0.005 meV, on up to eight randomly shifted k-meshes.", "BoltzTraP2 interpolated the bands from 119 k-points that symmetry leaves distinct, and misses further points near the edges by about 2 meV. As a check, the sums were repeated with those further points in the interpolation, with other random shifts. That changes the given tables of Seebeck coefficients and conductivities by 7% or less, with a coefficient's size taken as at least 86 μV/K and at most 500.", "At 900 K and light doping, the undoped crystal's own electrons and holes shrink the second set's values. Those values then hang on the gap.", "The undoped values hang on the gap, and the coefficient above all on the assumption that electrons and holes have the same relaxation time. At 900 K they hold only for a perfect crystal, since a real one's defects can outnumber so few carriers. At 300 and 600 K so few carriers cross the gap that they aren't given."]}, "run_times": {"this_property": ["r²SCAN single point, 2 runs (5 atoms): 8 s (54 k-points) and 11 s (192 k-points) on 4 vCPUs (AMD EPYC).", "r²SCAN single point with band energies, 2 runs (5 atoms, 54 k-points): 7 s (bands at 7 k-points) and 12 s (bands at 40 k-points) on 4 vCPUs (AMD EPYC).", "r²SCAN+SOC single point with band energies, 6 runs (5 atoms, 54 k-points): from 30 s (bands at 3 k-points) to 76 s (bands at 30 k-points) on 4 vCPUs (Intel Xeon), summing to 4.7 min.", "r²SCAN+SOC single point with band energies, 2 runs (5 atoms, 54 k-points): 14 s (bands at 45 k-points) and 15 s (bands at 80 k-points) on 16 vCPUs (Intel Xeon).", "Gaussian-process model of a hybrid's correction to the bands, 4 runs: 2 to 5 s each on 4 vCPUs (Intel Xeon), summing to 11 s.", "HSE06+SOC single point with band energies, 3 runs (5 atoms, 32 k-points, light settings): from 74 s to 3.8 min (both of those: bands at 20 k-points) on 16 vCPUs, summing to 7.7 min.", "HSE06+SOC single point with band energies (5 atoms, 32 k-points, bands at 176 k-points, light settings): 21 min on 16 vCPUs (Intel Xeon).", "BoltzTraP2, band interpolation and Boltzmann transport, 2 runs (5 atoms, 14 bands): 30 s (119 irreducible k-points) and 34 s (151 irreducible k-points) on 4 vCPUs (AMD EPYC).", "BoltzTraP2, band interpolation and search for valleys (5 atoms, 14 bands, 119 irreducible k-points): 8 s on 4 vCPUs (AMD EPYC).", "Together these used 8.2 vCPU-hours."]}}